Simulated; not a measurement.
{"formula": "CaBiO3", "space_group": "R3", "property": "piezoelectric response", "method": {"name": "r²SCAN, from the Berry phases and stresses of strained cells, the Born charges and the vibrations at Γ, at 0 K", "program": "dft", "known_error": "In our tests of r²SCAN on three crystals like wurtzite, d₃₃ was 2 to 20% from the measured one, and a soft crystal's coefficients, or those whose electrons' and atoms' parts largely cancel, can be much further off."}, "notes": ["The coefficients are the independent ones of one domain, in Voigt's notation, with x along a and y in the plane of a and b. e is for a held strain, and d for a free crystal. Both change sign in the inverted crystal.", "The values leave out spin–orbit coupling.", "The remaining notes are on the crystal's structure and ground state.", "The gap in r²SCAN is typically 20 to 30% too narrow, by our tests."], "caution": "The crystal's structure or ground state is in some doubt; see the notes after the results.", "values": {"largest_longitudinal_e_C_per_m2": 0.72, "largest_longitudinal_d_pC_per_N": 7.0, "largest_shear_d_pC_per_N": 14.3, "size_of_hydrostatic_d_pC_per_N": 5.7, "largest_longitudinal_g_mV_m_per_N": 35.2, "largest_thickness_coupling_k2_percent": 2.6, "largest_shear_thickness_coupling_k2_percent": 3.4, "largest_clamped_film_e31f_C_per_m2": 1.08, "largest_harvesting_figure_GPa": 5.1, "e_C_per_m2": {"e11": -0.32, "e14": 0.3, "e15": 0.04, "e22": 0.53, "e31": 0.51, "e33": 0.61}, "d_pC_per_N": {"d11": -3.7, "d14": 5.2, "d15": 1.5, "d22": 5.8, "d31": 0.9, "d33": 4.0}, "elastic_constants_GPa": {"C11": 195, "C12": 105, "C13": 62.9, "C33": 127, "C44": 50.3, "C14": 0.6, "C15": 3.4}}, "structure": {"cell": {"a": 5.853, "c": 15.031}, "sites": [["Ca", "3a", 0, 0, 0], ["Ca", "3a", 0, 0, 0.2766], ["Bi", "3a", 0, 0, 0.4905], ["Bi", "3a", 0, 0, 0.78], ["O", "9b", 0.0572, 0.7138, 0.5566], ["O", "9b", 0.0695, 0.3779, 0.0656]], "relaxed_in": "r²SCAN", "starting_structure": "a calculated one from the Open Quantum Materials Database"}, "ground_state": {"method": "r²SCAN", "program": "dft", "energy_above_hull_meV_per_atom": 12, "magnetic_order": "none"}, "notes_on_the_results": {"notes": ["The longitudinal e is largest in size along (x, y, z) = (0.17, 0.92, 0.34), at +0.72 C/m². Of that, +0.09 comes from the electrons with the atoms held, and +0.63 from the atoms' shifts, to which the vibration at 241 cm⁻¹ (54% Ca and 42% O, by kinetic energy) gives +0.52.", "A plate's most nearly longitudinal thickness vibration has a coupling k² of up to 2.6%, with the plate's normal along c. Along it, the static permittivity with the cell held is 12.4, and the stiffness against stretching is 127 GPa. A shear thickness vibration's k² is up to 3.4%, with the normal along (x, y, z) = (0.63, 0.76, 0.16). Its motion is along (x, y, z) = (0.72, −0.54, −0.43), with an e of 0.61 C/m² in size and a stiffness at zero field of 45.1 GPa. The static permittivity along that normal is 26.1.", "In a film that its substrate holds in the plane, the transverse coefficient e₃₁,f, which is the charge on its faces for a stretch in the plane, is up to 1.08 C/m² in size, with the film's normal along (x, y, z) = (0.94, 0.30, 0.18). With that normal, e₃₁,f is +1.08 C/m² for a stretch along (x, y, z) = (−0.35, 0.88, 0.32), against +0.14 for one across that. Of the +1.08, +0.27 comes from the electrons with the atoms held, and +0.81 from the atoms' shifts, to which the vibration at 241 cm⁻¹ (54% Ca and 42% O, by kinetic energy) gives +0.73. The harvesting figure e₃₁,f²/ε is up to 5.1 GPa, with the normal along (x, y, z) = (0.92, 0.27, 0.29), where e₃₁,f is 1.07 C/m² in size and the film's relative permittivity is 25.4.", "In size, the largest longitudinal d is 7.0 pC/N, along (x, y, z) = (0.19, 0.98, 0.12). The largest voltage coefficient g of a plate with electrodes on its faces, which is d over the free crystal's permittivity, both along its normal, is 35.2 mV m/N, along c. The largest shear coefficient of any cut is 14.3 pC/N in size, with the field along (x, y, z) = (0.65, 0.74, 0.19), and the shear in a plane that contains the field. The hydrostatic coefficient, which is the polarisation that an equal pressure on all sides gives, is 5.7 pC/N in size. For a field along the polar axis, in whichever sense gives the larger result, the least of the three principal strain coefficients is 0.9 pC/N, so the crystal swells in every direction.", "The remaining notes are on the crystal's structure and ground state.", "Another structure of this formula, one from OQMD in space group R3 too but with its atoms arranged differently, lies 12 meV per atom below the crystal."]}, "run_times": {"this_property": ["r²SCAN DFPT Γ-point phonons, permittivity and Born charges with their ground state (10 atoms, 100 k-points, further k-points of its own for the field's response): 25 s on 16 vCPUs (AMD EPYC).", "r²SCAN single point with Berry-phase polarisation, 5 runs (10 atoms, 5×5×5 k-mesh): 13 to 24 s each on 4 vCPUs (AMD EPYC), summing to 1.8 min.", "Together these used 14 vCPU-minutes."]}}